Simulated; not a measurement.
{"formula": "Y2Co5Ni5", "space_group": "Pmmm", "property": "relaxed structure and formation energy", "method": {"name": "r²SCAN", "program": "dft", "known_error": "On magnetic metals in our tests, it missed measured formation enthalpies by 0.08 eV per atom and volumes by 2% on average. Its competing phases and elements may have used any of our builds. Put on one zero, their energies agreed within 0.13 meV per atom in nine of ten, but about one magnetic run in fifty ended in another state."}, "notes": ["A learned potential took the relaxation's first steps, and DFT finished it. No distortion of lower symmetry was looked for, except any that an order of spins or orbitals brings, so the crystal may be unstable against one.", "The hull is built from a list of measured and predicted phases of these elements, in the same method. Most of those were relaxed by a learned potential and then loosely by DFT, which in a few left the potential's cell as it was.", "In our tests the cohesive energies of 22 transition metals missed by 0.4 eV per atom on average, and a compound carries its elements' errors in proportion.", "The states at the Fermi level are averaged over about 0.1 eV.", "A label such as Y1 counts that element's sites, in the structure's order.", "The formation energy is relative to hcp Y (ferromagnetic in r²SCAN, unlike the real metal; the moments lower that metal by about 40 meV per Y atom), ferromagnetic fcc Co (lower in r²SCAN than its usual form) and ferromagnetic fcc Ni.", "Our list of phases has no other structure of this formula, so none was compared.", "The relaxed crystal is itself among the listed phases, one from the Materials Project.", "r²SCAN puts the magnetic metals Cr, Fe and Co too low in energy beside many of their compounds, so one that has been made can seem unstable, most of all where that element is among its competing phases. In our tests, the formation energies of CoSb, Co₂P, Zr₂Co, HfCo₂, FeGe, FeSi and Cr₃Si lay about 0.1 to 0.2 eV per atom above measured ones, but those of Pt's alloys with Cr or Fe (CrPt₃, FePt, FePt₃ and Fe₃Pt) lay about as far below.", "r²SCAN can give a metal moments that are too large, or that the real one lacks, and can choose the wrong order."], "values": {"formation_energy_eV_per_atom": -0.141, "energy_above_hull_meV_per_atom": 73, "cohesive_energy_eV_per_atom": 4.74, "band_gap_eV": 0.0, "states_at_fermi_level_per_eV_per_atom": 0.79, "unenhanced_sommerfeld_coefficient_mJ_per_K2_per_mol_of_atoms": 1.86, "density_g_per_cm3": 7.8, "volume_Å3_per_atom": 13.6, "magnetic_order": "ferromagnetic", "kind_of_order_is_decided_in_this_method": true, "net_moment_μB_per_formula_unit": 10.08, "dimensions_of_bonding": 3, "is_polar": false, "nearest_neighbours_Å": {"Co–Co": 2.34, "Co–Ni": 2.38, "Ni–Ni": 2.43, "Y–Co": 2.81}, "neighbours": {"Y1": "6 Co (4 at 2.84 and 2 at 2.89 Å) and 12 Ni (8 at 3.12 and 4 at 3.17 Å)", "Y2": "10 Co (4 at 2.81, 2 at 2.83 and 4 at 3.17 Å) and 8 Ni at 3.12 Å", "Co1": "4 Co at 2.34 Å, 4 Ni at 2.44 Å and 4 Y at 3.17 Å [icosahedron]", "Co2": "5 Co (2 at 2.34, 1 at 2.58 and 2 at 2.93 Å), 4 Ni at 2.46 Å and 3 Y (2 at 2.81 and 1 at 2.89 Å)", "Co3": "6 Ni (2 at 2.38 and 4 at 2.43 Å), 3 Co (1 at 2.70 and 2 at 2.93 Å) and 3 Y (1 at 2.83 and 2 at 2.84 Å)", "Ni1": "4 Co at 2.38 Å, 4 Ni at 2.43 Å and 4 Y at 3.17 Å [icosahedron]", "Ni2": "3 Ni (1 at 2.43, 1 at 2.49 and 1 at 2.51 Å), 5 Co (2 at 2.43, 1 at 2.44 and 2 at 2.46 Å) and 4 Y at 3.12 Å [icosahedron]"}, "shortest_distances_of_other_pairs_Å": {"Y–Y": 3.91}, "lowest_mixture_of_other_formulas": [{"formula": "YNi3", "space_group": "R-3m", "share_of_atoms": 0.556, "formation_energy_eV_per_atom": -0.349, "structure_is_from": "the Materials Project"}, {"formula": "YCo11", "space_group": "I4_1/amd", "share_of_atoms": 0.333, "formation_energy_eV_per_atom": -0.06, "structure_is_from": "our own calculations"}, {"formula": "Co", "share_of_atoms": 0.111}], "energy_above_that_mixture_meV_per_atom": 73}, "structure": {"cell": {"a": 3.905, "b": 4.996, "c": 8.362}, "sites": [["Y", "1a", 0, 0, 0], ["Y", "1g", 0, 0.5, 0.5], ["Co", "1d", 0.5, 0, 0.5], ["Co", "2q", 0, 0, 0.346], ["Co", "2r", 0, 0.5, 0.1617], ["Ni", "1f", 0.5, 0.5, 0], ["Ni", "4v", 0.5, 0.2512, 0.2492]], "relaxed_in": "r²SCAN", "before_relaxation": {"source": "a calculated one from the Materials Project", "space_group": "Pmmm", "cell": {"a": 3.973, "b": 4.921, "c": 8.445}, "sites": [["Y", "1a", 0, 0, 0], ["Y", "1g", 0, 0.5, 0.5], ["Co", "1d", 0.5, 0, 0.5], ["Co", "2q", 0, 0, 0.3397], ["Co", "2r", 0, 0.5, 0.1666], ["Ni", "1f", 0.5, 0.5, 0], ["Ni", "4v", 0.5, 0.2497, 0.2502]]}}, "run_times": {"relaxation_and_ground_state": ["The learned potential PET-OMat, first guess at the structure, which DFT may not use (12 atoms): 12 s on 4 vCPUs (AMD EPYC).", "r²SCAN single point, 3 runs: from 11 s (12 atoms, 280 k-points, light settings) to 32 s (24 atoms, 32 k-points, spin-polarised) on 4 vCPUs (Intel Xeon), summing to 64 s.", "r²SCAN single point, 40 runs (spin-polarised): from 13 s (12 atoms, 280 k-points, light settings) to 6.6 min (24 atoms, 144 k-points, light settings) on 16 vCPUs (Intel Xeon), summing to 56 min.", "r²SCAN relaxation, 4 runs (spin-polarised): from 25 s (12 atoms, 252 k-points, 6 steps) to 4.5 min (24 atoms, 128 k-points, 6 steps) on 16 vCPUs (Intel Xeon), summing to 10 min.", "r²SCAN single point with band energies (12 atoms, 504 k-points, bands at 244 k-points, spin-polarised): 50 s on 16 vCPUs (Intel Xeon).", "Together these used 18 vCPU-hours."]}}